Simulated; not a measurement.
{"step": "IrH(PF3)4* → IrH(PF3)3* + PF3*", "face": "IrAl(110)", "about": "Part of a network of reactions for the thermal atomic layer deposition of IrAl on itself. The slab was cut from the crystal at rev-vdW-DF2's lattice (a = 3.006 Å), and is 6.5 Å thick, with its lowest 50% of atoms held and Al and Ir outermost. In rev-vdW-DF2 it had the lowest surface energy, by only 1 to 3%, of 8 endings of 5 low-index faces that aren't polar, each in its smallest cell, at chemical potentials midway between those of the film's equilibria with its two neighbouring solids. In rev-vdW-DF2's tests of this slab with Cl, CO and an adatom, a finer k-mesh than the energies' moved an energy of adsorption by up to 0.04 eV (2.2%), a wider cell (where the site was the same) by 0.02 eV (1.0%), and more held layers by 0.08 eV (4.1%), where the percentages are of those energies' mean size.", "method": "Plane-wave PAW DFT in our DFT code. rev-vdW-DF2 made the structures and vibrations, from starts that learned potentials proposed, and r²SCAN+rVV10, optB88-vdW and RPBE are single points on those structures. optB88-vdW is close kin to rev-vdW-DF2, so their agreement shows little, and RPBE has no dispersion, so it binds large fragments too weakly. A star marks what is adsorbed. Each fragment is alone in its cell on a clean face, where a film that grows is crowded and rough. Energies are electronic, with no zero-point energy unless they say so. The slab is Al56Ir56, with its lowest 56 atoms held, in a cell of 1.79 nm² by 27.5 Å, with a dipole correction. Its k-mesh is 2×2 shifted for structures and 2×2 shifted for energies, which are extrapolated from a Gaussian smearing of 0.2 eV. Each energy had a search for lower electronic states. rev-vdW-DF2's also tested for a magnet, and the other methods have spin only where it found one. Wavenumbers are with the slab held still, so by the reduced mass the stretch of a bond to one of its atoms is too low, by up to about half where that atom is much the lighter. Reactants and products are each at their lowest found, and apart, from runs that aren't among those timed here. For a metal complex that any cycle doses, a whole silane, H2, O2, O3 and N2O, that is only among the forms in which it lands from the gas. Free molecules and solids were relaxed in rev-vdW-DF2 too, in cells and meshes of their own, and each method has one cutoff for them and the slab. Atoms count as bonded within 1.22 times the sum of their covalent radii plus 0.1 Å, and hollows of different stacking aren't told apart.", "search": "The learned potential PET-MAD began 36 scans and 80 guesses with the bonds half made, and refined the lowest, which it also tried at 24 other places. Another learned potential climbed from 32 copies of the lowest tops. DFT tried 2 of the lowest paths, and a lower one may exist. Moves between sites and conformers are taken to be faster than the step. One calculator jumped between all these structures, which is the likely cause of any warning on its trajectory's energy.", "known_errors": ["Against 15 barriers of small molecules on Ru, Rh, Ir and NiAl, derived from measurements (three are those of functionals that match molecular beams, one of them RPBE), the mean absolute error was 0.41 eV (46% of the mean size) in rev-vdW-DF2, 0.50 (55%) in r²SCAN+rVV10, 0.35 (39%) in optB88-vdW and 0.16 (18%) in RPBE. On average rev-vdW-DF2 put the 7 from the gas 0.56 eV (77%) too low, the 5 splittings on the surface 0.29 eV (31%) too low and the 3 recombinations 0.28 eV (22%) too high. In rev-vdW-DF2, 29 differences between them of over 0.2 eV (0.87 on average) were 58% off, and 86% had the right sign. So rev-vdW-DF2 missed our pass mark (0.2 eV and 25%, with differences under 50% off and 85% right in sign). RPBE met it. Trends between faces are barely tested. No measured case had a halogen, a precursor or a large ligand, or was on Mo or a silicide.", "In all 26 whole reactions that were checked against tabulated enthalpies (of metal halides, carbonyls and RuO₄), all four methods put the way from the gaseous precursor to the film too far uphill, by a mean 1.6 to 1.9 eV a molecule (47% to 57% of the mean size). Their spread doesn't show this error, and how it's shared among the steps is unknown.", "A random 162 steps were searched again on PET-MAD alone, about three times as hard and from another seed. In rev-vdW-DF2 its top was over 0.1 eV lower (about 14% of a typical barrier) in 24, and that much higher in 11. Only 10 of the lower ones were converged saddles that lead to the products, and those were at most 0.5 eV lower.", "As a test of the program alone, VASP made r²SCAN+rVV10 single points on the same structures for 1099 steps of smaller fragments without spin. Its barriers differed from our DFT code's by a mean 0.004 eV (0.6% of their mean size), and by at most 0.03."], "outcome": "The top is a saddle that was converged on DFT's forces, with a negative curvature along its mode. DFT relaxations from its two sides gave the structures before and after it. Those could stop at 0.05 eV/Å, so either may be a shelf and no true minimum.", "reaction_energy_eV": {"rev-vdW-DF2": -3.25, "r²SCAN+rVV10": -3.79, "optB88-vdW": -3.04, "RPBE": -2.16, "range": "1.63 eV, 53% of their mean size (0.75 eV without RPBE)", "signs": "agree"}, "in_rev-vdW-DF2": {"apart": {"IrH(PF3)4*": "no bond to the slab", "IrH(PF3)3*": "Ir to 2 Al and 2 Ir; P to 1 Ir; H to 1 Ir", "PF3*": "P to 1 Ir"}, "along_the_path": {"before": {"eV_against_the_top_on_the_structures_mesh": -0.88, "parting_Ir1–P15_Å": 2.22, "bonded": "no bond to the slab"}, "top": {"eV_against_the_top_on_the_structures_mesh": 0.0, "parting_Ir1–P15_Å": 2.81, "bonded": "H to 1 Ir"}, "after": {"eV_against_the_top_on_the_structures_mesh": -3.34, "parting_Ir1–P15_Å": 4.58, "bonded": "Ir to 1 Al and 2 Ir; P to 1 Ir; H to 1 Ir"}}, "at_the_top": {"bonds_to_the_slab_Å": {"H18–Ir(s)": [1.71]}, "own_bonds_Å": {"Ir1–P3": 2.23, "F2–P3": 1.57, "P3–F4": 1.58, "P3–F5": 1.57, "Ir1–P7": 2.24, "F6–P7": 1.57, "P7–F8": 1.58, "P7–F9": 1.58, "Ir1–P11": 2.21, "F10–P11": 1.56, "P11–F12": 1.56, "P11–F13": 1.56, "Ir1–P15": 2.81, "F14–P15": 1.59, "P15–F16": 1.61, "P15–F17": 1.61, "Ir1–H18": 1.94}, "bader_charge_e": -0.19, "bader_charges_e": {"Ir1": -0.14, "F2": -0.81, "P3": 2.46, "F4": -0.79, "F5": -0.81, "F6": -0.81, "P7": 2.43, "F8": -0.79, "F9": -0.83, "F10": -0.78, "P11": 2.56, "F12": -0.78, "F13": -0.78, "F14": -0.8, "P15": 2.24, "F16": -0.79, "F17": -0.81}, "work_function_eV": {"clean": 5.18, "with_it": 4.91}, "d_band_centre_of_the_bonded_atoms_when_clean_eV": -1.7, "largest_move_of_a_slab_atom_Å": 0.23, "wavenumbers_cm-1": "35i 14 20 23 31 41 42 49 59 63 64 68 102 106 113 116 131 142 169 192 195 211 214 218 227 252 267 308 321 337 355 368 369 378 379 458 480 490 510 528 661 705 730 779 795 808 812 821 833 846 873 879 890 1532", "structure_Å": "Ir1 0.00 0.00 3.07; F2 3.21 0.46 2.78; P3 1.90 1.14 3.30; F4 2.36 1.32 4.80; F5 2.17 2.63 2.86; F6 -2.42 -2.44 3.01; P7 -0.92 -2.03 3.27; F8 -0.84 -2.61 4.74; F9 -0.18 -3.24 2.58; F10 -0.19 1.62 5.90; P11 -0.29 0.21 5.25; F12 0.73 -0.55 6.16; F13 -1.61 -0.29 5.91; F14 -0.88 3.18 3.45; P15 -1.89 2.07 2.91; F16 -2.55 1.63 4.31; F17 -3.10 3.08 2.62; H18 0.89 -0.83 1.56; Ir(s) 0.45 -0.28 0.00"}}, "notes": ["IrH(PF3)4* is taken as it lands from the gas, with no full bond from its Ir to the slab. A form with one may be much lower, and may be the one in which it lands on another face.", "Whatever has over nine atoms other than H is in a wider cell than the rest. Each energy is taken against its own cell's clean slab.", "In RPBE the reactant lies above the free molecule at this structure, so that method's rates here mean little."], "run_times": ["a search for a fragment's poses with the learned potential PET-MAD (130 atoms): 1,230 s on 16 vCPUs (Intel Xeon).", "a search for a step's saddles with the learned potential PET-MAD (130 atoms): 3,720 s on 16 vCPUs (Intel Xeon).", "rev-vdW-DF2 search for a saddle and its ends in our DFT code, with the learned potential PET-MAD choosing the steps, 3 runs (130 atoms): 1,484 to 15,338 s each on 16 vCPUs (AMD EPYC).", "rev-vdW-DF2 relaxation of a slab in our DFT code (112 atoms): 81 s on 16 vCPUs (AMD EPYC).", "rev-vdW-DF2 single point on a slab in our DFT code, with a search for lower electronic states, 3 runs (112 to 130 atoms): 55 to 534 s each on 16 vCPUs (AMD EPYC, Intel Xeon).", "r²SCAN+rVV10 single point on a slab in our DFT code, with a search for lower electronic states, 2 runs (112 to 130 atoms): 202 to 218 s each on 16 vCPUs (AMD EPYC).", "optB88-vdW single point on a slab in our DFT code, with a search for lower electronic states, 2 runs (112 to 130 atoms): 69 to 88 s each on 16 vCPUs (AMD EPYC).", "RPBE single point on a slab in our DFT code, with a search for lower electronic states, 2 runs (112 to 130 atoms): 45 to 48 s each on 16 vCPUs (AMD EPYC).", "searches for saddles and their ends with a learned potential, and not DFT (130 atoms): 11 s on one shared H100.", "rev-vdW-DF2 relaxation of a held top in our DFT code, with the learned potential PET-MAD choosing the steps (130 atoms): 107 s on 16 vCPUs (AMD EPYC).", "rev-vdW-DF2 force constants of an adsorbate by finite differences in our DFT code, 3 runs (130 atoms): 863 to 981 s each on 16 vCPUs (AMD EPYC)."]}